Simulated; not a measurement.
{"formula": "FeScF6", "space_group": "R-3", "property": "relaxed structure and formation energy", "method": {"name": "r²SCAN+U (U = 2.5 eV on Fe)", "program": "dft", "known_error": "On oxides and halides with a U in our tests, it missed measured formation enthalpies by 0.03 eV per atom and volumes by 1% on average. Its competing phases and elements may have used any of our builds. Put on one zero, their energies agreed within 0.13 meV per atom in nine of ten, but about one magnetic run in fifty ended in another state."}, "notes": ["The hull is built from a list of measured and predicted phases of these elements, in the same method. Most of those were relaxed by a learned potential and then loosely by DFT, which in a few left the potential's cell as it was.", "The energies of the metals with a U, and of O₂, F₂ and Cl₂, each have a shift that is fitted to measured formation enthalpies.", "In our tests on fluorides of Cr and Co, the method favoured the metal's higher valence by about 0.2 eV per metal atom, which bears on the energy above the hull.", "The formation energy is relative to Fe's fitted energy, hcp Sc (ferromagnetic in r²SCAN, unlike the real metal; the moments lower that metal by about 40 meV per Sc atom) and F₂'s fitted energy.", "Its gap is called direct or indirect in the zone of the magnetic cell, which is twice as large as the crystal's primitive cell and folds its bands.", "In our tests on five chlorides and bromides, the gap in r²SCAN with a U was up to 1.5 eV too narrow. We have tested no fluoride, whose gap may be several eV too narrow.", "r²SCAN+U can choose the wrong magnetic order, or give one to a crystal that really has none."], "structure": {"cell": {"a": 5.321, "c": 13.725}, "sites": [["Fe", "3a", 0, 0, 0], ["Sc", "3b", 0, 0, 0.5], ["F", "18f", 0.0712, 0.3258, 0.0816]], "relaxed_in": "r²SCAN+U (U = 2.5 eV on Fe)", "before_relaxation": {"source": "a calculated one from the Open Quantum Materials Database", "space_group": "R-3", "cell": {"a": 4.874, "c": 13.545}, "sites": [["Fe", "3a", 0, 0, 0], ["Sc", "3b", 0, 0, 0.5], ["F", "18f", 0.0005, 0.3238, 0.0817]]}}, "values": {"formation_energy_eV_per_atom": -3.447, "energy_above_hull_meV_per_atom": 8, "band_gap_eV": 4.24, "gap_is_direct": true, "least_direct_gap_eV": 4.24, "density_g_per_cm3": 3.18, "volume_Å3_per_atom": 14.02, "magnetic_order": "antiferromagnetic", "kind_of_order_is_decided_in_this_method": true, "net_moment_μB_per_formula_unit": 0.0, "dimensions_of_bonding": 3, "is_polar": false, "nearest_neighbours_Å": {"Fe–F": 1.94, "Sc–F": 2.02}, "neighbours": {"Fe": "6 F at 1.94 Å [FeF₆ octahedron]", "Sc": "6 F at 2.02 Å [ScF₆ octahedron]", "F": "1 Fe at 1.94 Å and 1 Sc at 2.02 Å (Fe–F–Sc 151°)"}, "shortest_distances_of_other_pairs_Å": {"Fe–Sc": 3.83}, "lowest_mixture_of_other_formulas": [{"formula": "FeF3", "space_group": "R-3c", "share_of_atoms": 0.5, "formation_energy_eV_per_atom": -2.638, "structure_is_from": "the Materials Project"}, {"formula": "ScF3", "space_group": "Pm-3m", "share_of_atoms": 0.5, "formation_energy_eV_per_atom": -4.272, "structure_is_from": "the Materials Project"}], "energy_above_that_mixture_meV_per_atom": 8}, "notes_on_the_results": {"notes": ["DFT reaches this structure both by itself and after a learned potential has taken the relaxation's first steps. No distortion of lower symmetry was looked for, except any that an order of spins or orbitals brings, so the crystal may be unstable against one.", "Through its 6 F, Fe shares corners with 6 Sc. Through its 6 F, Sc shares corners with 6 Fe.", "Another structure of this formula, one from Alexandria in space group Fm-3m, lies 4 meV per atom above the crystal, which counts as a tie, and its volume is about 10% larger.", "Occupations of the d shells' natural orbitals, out of 1 for each spin, with U = 2.5 eV on Fe: Fe, majority 0.99 × 5 and minority 0.19 × 2, 0.08, 0.07 × 2."]}, "run_times": {"relaxation_and_ground_state": ["The learned potential PET-OMat, first guess at the structure, which DFT may not use (8 atoms): 10 s on 4 vCPUs (AMD EPYC).", "r²SCAN+U single point, 14 runs: from 5 s (8 atoms, 98 k-points, light settings) to 15 s (8 atoms, 392 k-points, spin-polarised) on 4 vCPUs (AMD EPYC), summing to 2.0 min.", "r²SCAN+U single point, 6 runs (16 atoms, spin-polarised): from 7 s (196 k-points, light settings) to 13 s (200 k-points, light settings) on 16 vCPUs (AMD EPYC), summing to 58 s.", "r²SCAN+U relaxation, 3 runs (8 atoms, spin-polarised): from 7 s (4×4×4 k-mesh, 2 steps) to 14 s (98 k-points, 7 steps) on 4 vCPUs (AMD EPYC), summing to 34 s.", "r²SCAN+U single point with band energies, 2 runs (16 atoms, 196 k-points, spin-polarised): 13 s (bands at 48 k-points) and 13 s (bands at 17 k-points) on 16 vCPUs (AMD EPYC).", "Together these used 33 vCPU-minutes."]}}